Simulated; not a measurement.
{"defect": "a dangling bond on N, backed by two Si", "passivant": "H", "place": "5.3 Å into the amorphous Si₃N₄ from interface 1, the Ga face, (0001), of GaN under Si₃N₄", "stack": "Si₃N₄ on the polar faces of GaN", "series": ["H on the dangling bonds in a stack of Si₃N₄ on the polar faces of GaN", "H, at the dangling bond that H178 leaves in a stack of Si₃N₄ on the polar faces of Al₀.₂₅Ga₀.₇₅N, and in stacks of the same bonding, by the channel's share of Al"], "model": "The clean cell has 292 atoms and is 11.5 × 11.5 Å in the plane. It repeats 12 Å of GaN and 11 Å of amorphous Si₃N₄, with no vacuum. In the plane the GaN has r²SCAN's lattice constant (a = 3.184 Å). The film is one small network of about 3.0 g/cm³, which stands in for the glass. 10% of its atoms are H, which its band edges and permittivity leave out. Interface 1 has 13 Ga–N bonds to the film. Interface 2 has seven N–Si bonds to the film, with three threefold N atoms left unbonded to it. Both faces' bonding was chosen by counting electrons, to fill every bond and to offset the crystal's polarisation. In r²SCAN the highest filled level, which lies mostly on N in the film, is 0.4 eV over the channel's valence edge. The cell has one twofold N atom, five fourfold N atoms and one fivefold Si atom. The cell is one of 48 networks that were annealed by switching bonds under a model of springs, with 21 H atoms on chosen sorts of site. The learned potential PET-MAD relaxed the lowest, and r²SCAN chose among eight for a low energy, a clean gap, a small field in the channel and a usual density. The cell was aged until 47 anneals and pushes with PET-MAD proposed nothing that r²SCAN put 0.01 eV lower. r²SCAN then relaxed its atoms and its period. A real interface has many local structures, and this is only one.", "method": "Plane-wave PAW DFT in our DFT code, with waves that fade out about a cutoff of 510 eV and end at 561, the one k-point (¼, ¼, ¼) and 0.01 eV of Gaussian smearing. The meta-GGA r²SCAN and the screened hybrid HSE06 each relaxed all the atoms, at a fixed lattice. The learned potential PET-MAD, which knows no charge, relaxed 11 starts of the bare defect and 14 with the passivant, and proposed their forms. Rough neutral single points, and then the relaxed states' orbitals, suggested which charges could be stable with the Fermi level between about 0.1 and 4.8 eV on HSE06's scale below. No charge past ±4 was tried, nor past ±2 in a cell that differs from the clean one only by an O atom or an added H. r²SCAN relaxed the likeliest forms, and any that were built by rule, with the charge +1, 0 or −1 when bare and +2 or 0 with the passivant. In each charge that the passivated one held, it also relaxed any new form among the lowest two that another learned potential found from those forms and 32 or more distortions. HSE06 relaxed the lowest of them, and further starts. Each charge's lowest state was then solved again with a free spin and a search for lower electronic states. A charge counts only if it stays at the defect, and its periodic images are removed by this study's own solution of Komsa and Pasquarello's model for layered dielectrics. The single points are only of the charges that HSE06 holds. So small a cell can't show a shallow level. A layer's band edges are calculated apart, in the same functional on a k-mesh, and lined up by the potential at its inner atoms. They are the bulk material's, and lack a thin layer's confinement, though a monolayer's are those of the lone sheet. A crystal's have r²SCAN's shift from spin–orbit coupling, which nothing else has, and a glass's lie in the tails of its bands. No energy has vibrations or temperature.", "known_errors": "Against 10 measured activation energies of H₂'s reaction with dangling bonds and of the H's loss, with zero-point terms, HSE06 was 0.35 eV off on average (16% of their size). That missed our marks, but beat predicting no change between like cases. The others' mean misses were: HISS 0.36 eV (17%), r²SCAN 0.39 eV (18%). At the Si and Ge of a channel, its barriers counted from H₂ in the gas were on average 0.33 eV too low (21%), and its energies to free an H atom 0.48 eV too high (18%). Some of the measured barriers count from H₂ dissolved in the oxide, which could move that first error by 0.1 eV (6%) either way. Those are all in Si, SiGe, SiC or SiO₂, and no other material's, passivant's or step's energy was checked. r²SCAN's anharmonic X–H stretches were on average 2.6% from 12 measured ones, some of them on free surfaces. That failed our check, as it did no better between like cases than predicting no change. Against 10 measured levels of dangling bonds at Si and SiC under SiO₂, HSE06 was 0.58 eV off on average (28% of the gap). That failed our check, as it did no better between like cases than predicting no change. On Si its +1/0 levels were on average 0.31 eV too low (28%), and its 0/−1 levels 0.13 eV too high (12%). On SiC those of a C adatom over a second-layer C, which may not be the measured centre, were 2.01 eV too high (62%). On the hollow site, which was tried afterwards, its +1/0 level was 0.43 eV too low (13%), and its 0/−1 level 0.92 eV too high (28%). Against 46 measured levels of main-group defects in bulk crystals, placed in the middle of such stacks' channels, HSE06 gave a value for 43, and was 0.13 eV off on average (7% of the gap). That missed our marks, but beat predicting no change between like cases. Against 24 measured levels of transition metals placed likewise, HSE06 was 0.18 eV off on average (13% of the gap). That passed our check. Against 9 measured levels in insulators, which are less surely assigned, HSE06 gave a value for 7, and was 0.54 eV off on average (8% of the insulator's calculated gap), mostly too low. That missed our marks, but beat predicting no change between like cases. Against 36 measured valence offsets at insulators, HSE06 was 0.73 eV off on average (36% of their size), mostly too low. That missed our marks, but beat predicting no change between like cases. HSE06's isotropic hyperfine couplings were a median of 22% from 9 measured ones. That missed our marks, but beat predicting no change between like cases. This stack's HSE06 barrier for holes from amorphous Si₃N₄ into GaN, at its (0001) face, is 0.10 eV (23%) over the median of 4 laboratories' measurements, which span 1.6 eV. This stack's HSE06 barrier for holes from GaN into amorphous Si₃N₄, at its (000-1) face, is 0.51 eV (11% of the latter layer's calculated gap) under the median of 2 laboratories' measurements. At the nitride's K centre (a dangling bond on Si with three N behind it), HSE06 had the neutral's spin on that Si, as measured, at 6 of 6 sites, and the measured negative U at 2 of 6 sites (with no value at 1). The mean of its two levels was 1.22 eV too low (27% of the gap). This is no independent check. A 4×4 k-mesh moved r²SCAN's formation energies of seven defects by up to 0.03 eV (about 1%) in a stack on Si that is 12 Å wide, and a Si vacancy's by 0.18 eV (about 5%) in one of 11 Å. The search for forms had one round unless the method says two, and it can miss a lower one, above all in a glass. After one round, a harder search put some charge over 0.1 eV lower in r²SCAN in 18 of 70 random defects, by 0.55 eV on average (19% of those formation energies) and up to 1.3. After two, a third round did so in 8 of 50 others, by 0.47 eV on average (23% of those formation energies) and up to 1.0. A state with fewer than two unpaired electrons had our DFT code's light search for lower electronic states, and its standard one lowered none of 180 such states. In 139 defects, VASP's r²SCAN levels on the same structures differed by 0.02 eV on average (0.8% of the first layer's HSE06 gap). In 73 cases drawn at random, a wider search from another seed found a passivated form over 0.1 eV lower in r²SCAN for 21, by up to 3.44 eV (74% of its binding energy). In 69 cases, VASP's r²SCAN binding energy on the same structures differed by 0.03 eV on average (0.5%).", "notes": ["The passivated site is the clean stack's own, which was built round this H.", "In each charge the search preferred forms in which the passivant stays as a cap on that atom. One with other bonds can be lower.", "At the valence edge the capped site is only metastable, as HSE06 puts it 3.09 eV over the bare defect and a separate proton. The energies given are the capped site's, and no form with the H as a proton beside the bare defect is counted.", "The lone interstitial: In HSE06's charge +1 it brings the new bonds N175–H293 and Si224–N239.", "In HSE06 the valence band of amorphous Si₃N₄ reaches into the gap of GaN, to 0.38 eV, so a level or a Fermi level under that lies in that band.", "Bare: The defect may have further levels in its own layer's wider gap, since a charge whose orbital lies in the bands of GaN can't be kept on it here.", "With the passivant: Other charges were tried only in r²SCAN, which gave none that HSE06 took up. This cell can't show a shallow level.", "With the passivant: The defect may have further levels in its own layer's wider gap, since a charge whose orbital lies in the bands of GaN can't be kept on it here."], "conventions": "Edges, levels and orbitals count from each functional's own valence edge of GaN, where that layer comes nearest to the bare defect, though a lone interstitial inside that layer counts from the edge at its own place. A built-in field makes that edge vary with depth, which moves any energy that changes the charge. A binding energy is what it takes to remove the passivant, and a reaction energy is negative where passivation gives energy off. An energy at an edge or at mid-gap has the Fermi level there in GaN, and each defect in its lowest held charge. Atoms keep their numbers in the clean stack, added ones follow those, and z runs across the layers. Each near atom is at its periodic image nearest the defect, so a bond may cross the cell's edge. An IAO charge is an atom's charge in our DFT code's intrinsic atomic orbitals.", "band_edges_eV": {"HSE06": {"GaN": {"valence": 0.0, "conduction": 3.21}, "amorphous Si₃N₄": {"valence": 0.38, "conduction": 4.82}}, "HISS": {"GaN": {"valence": 0.0, "conduction": 4.06}, "amorphous Si₃N₄": {"valence": 0.3, "conduction": 5.57}}, "TASK": {"GaN": {"valence": 0.0, "conduction": 3.11}, "amorphous Si₃N₄": {"valence": 0.44, "conduction": 4.95}}, "r²SCAN": {"GaN": {"valence": 0.0, "conduction": 2.36}, "amorphous Si₃N₄": {"valence": 0.46, "conduction": 4.01}}, "G₀W₀ from HSE06, in the bulk crystal, on HSE06's scale, with no like correction to the defect's levels": {"known_error": "G₀W₀'s edges aren't shown to be better than the hybrids'. It has no vertex terms or vibrations, its gap of Si is 1.41 eV, or 26% over the 1.12 measured at room temperature, and a start from r²SCAN made seven crystals' gaps 6 to 15% narrower.", "GaN": {"valence": -0.8, "conduction": 3.11}}}, "binding_energy_eV": {"against a free H atom": {"with both in charge 0": {"HSE06": 4.46, "HISS": 4.49, "r²SCAN": 4.36}, "at the valence edge": {"HSE06": 2.64, "HISS": 2.32, "r²SCAN": 3.36}, "at mid-gap": {"HSE06": 4.24, "HISS": 4.35, "r²SCAN": 4.36}, "at the conduction edge": {"HSE06": 3.18, "HISS": 2.82, "r²SCAN": 3.45}}, "against interstitial H, as found at one place 1.8 Å into the amorphous Si₃N₄": {"at the valence edge, where HSE06 gives that the charge +1": {"HSE06": -3.09, "r²SCAN": -1.8}, "at mid-gap, where HSE06 gives that the charge +1": {"HSE06": 0.12, "r²SCAN": 0.38}, "at the conduction edge, where HSE06 gives that the charge +1": {"HSE06": 0.67, "r²SCAN": 0.65}}}, "reaction_energy_at_mid-gap_eV": {"exchanging atoms with H₂ molecules": {"HSE06": -1.98, "HISS": -2.09, "r²SCAN": -2.02}}, "effect on the gap of GaN": {"bare, it has a deep level in the gap; with the passivant, it is neutral across the gap": ["HSE06", "HISS", "r²SCAN"]}, "lowest_held_charges_as_the_Fermi_level_rises_through_that_gap": {"bare": {"HSE06": ["+1", "0", "−1"], "HISS": ["+1", "0", "−1"], "TASK": ["+1", "0", "−1"], "r²SCAN": ["+1", "0", "−1"]}, "passivated": {"HSE06": ["0"], "HISS": ["0"], "r²SCAN": ["0"]}}, "charge_transition_levels_eV": {"bare": {"+1/0": {"HSE06": 1.82, "HISS": 2.17, "TASK": 0.8, "r²SCAN": 1.0}, "0/−1": {"HSE06": 1.93, "HISS": 2.38, "TASK": 1.4, "r²SCAN": 1.46}}, "passivated": "No deep level was found."}, "agreement_of_the_functionals": {"spread_of_the_binding_energy_at_mid-gap": "0.12 eV, or 3% of HSE06's binding energy", "all_give_the_reaction_with_the_elements_one_sign": true, "all_give_one_effect_on_the_gap": true}, "bare_at_mid-gap_in_HSE06": [{"charge": "+1", "net_spin_moment_mu_B": 0, "atoms": [{"atom": "N177", "bonds_angstrom": {"N241": 1.507, "Si191": 1.721, "Si223": 1.878}, "bond_angles_degrees": [104.9, 117.2, 135.4], "iao_charge": -0.71, "iao_charge_in_the_clean_stack": -1.01}], "new_bonds_angstrom": {"N177–N241": 1.51}, "largest_move_of_a_host_atom_angstrom": {"within 5 Å": 0.76, "beyond": 0.12}, "included_correction_for_periodic_images_eV": 0.13}], "passivated_in_HSE06": [{"charge": "0", "net_spin_moment_mu_B": 0, "atoms": [{"atom": "N177", "bonds_angstrom": {"H178": 1.022, "Si191": 1.686, "Si223": 1.804}, "bond_angles_degrees": [104.2, 112.4, 140.9], "iao_charge": -1.01, "iao_charge_in_the_clean_stack": -1.01}, {"atom": "H178", "bonds_angstrom": {"N177": 1.022}, "iao_charge": 0.31, "iao_charge_in_the_clean_stack": 0.31}], "distances_across_the_defect_angstrom": {"N177–H178": 1.02}, "largest_move_of_a_host_atom_angstrom": {"within 5 Å": 0.0, "beyond": 0.0}, "included_correction_for_periodic_images_eV": 0.0, "near_atoms_angstrom": {"H178": [0.36, -0.15, -0.33], "N177": [-0.36, 0.15, 0.33], "Si191": [-1.52, 1.14, -0.41], "Si223": [-0.15, -0.92, 1.76], "N270": [0.8, -2.08, 0.78], "N278": [1.21, -0.83, -2.1], "N241": [-1.39, -1.73, -1.49], "Si217": [-0.33, -2.8, -0.47], "Si201": [-0.44, -0.86, -2.81], "H180": [2.69, -0.06, 1.29], "N235": [0.35, 0.28, 2.97], "N281": [-2.68, 0.54, -1.54], "N283": [-2.55, 1.8, 0.81], "N236": [-1.35, 2.63, -1.3], "Si203": [-3.02, -1.02, -1.11], "N250": [-2.22, 0.09, 2.72], "H158": [0.5, 1.18, -3.3], "N181": [-3.46, -0.84, 0.53], "Si232": [-3.37, 0.53, 1.55]}}], "hydrogen's_vibrations_in_r²SCAN": {"charge": "0", "stretches_with_only_that_bond's_atoms_moving_per_cm": [{"bond": "N177–H178", "length_angstrom": 1.024, "with_H": {"harmonic": 3314, "anharmonic_fundamental": 3105}, "with_D": {"harmonic": 2421, "anharmonic_fundamental": 2311}}], "harmonic_modes_of_its_H_with_all_other_atoms_held_per_cm": [752, 1244, 3207], "their_zero_point_energy_eV": {"H": 0.323, "D": 0.228}}, "charges_tried_and_not_held_with_the_passivant": {"r²SCAN": {"+2": "a hole lay in the stack's own filled states, wholly or in part"}}, "run_times": ["r²SCAN relaxation in our DFT code, 26 runs (292 to 293 atoms): 60 to 523 s each on 16 vCPUs (AMD EPYC, Intel Xeon).", "search of the defect's forms with the learned potential PET-MAD, 4 runs (291 to 293 atoms): 220 to 366 s each on 16 vCPUs (AMD EPYC, Intel Xeon).", "r²SCAN single point with a search for lower states in our DFT code, 5 runs (292 to 293 atoms): 124 to 381 s each on 16 vCPUs (AMD EPYC, Intel Xeon).", "r²SCAN rough single points on the proposed forms in our DFT code, 8 runs (291 to 293 atoms): 74 to 207 s each on 16 vCPUs (AMD EPYC, Intel Xeon).", "r²SCAN relaxation in our DFT code, 10 runs (291 to 292 atoms): 11 to 27 s each on one H100.", "r²SCAN single point with a search for lower states in our DFT code, 4 runs (291 to 292 atoms): 12 to 15 s each on one H100.", "HSE06 relaxation in our DFT code (292 atoms): 520 s on 16 vCPUs (AMD EPYC).", "HSE06 single point with a search for lower states in our DFT code (292 atoms): 599 s on 32 vCPUs (AMD EPYC).", "HSE06 relaxation in our DFT code, 4 runs (291 to 292 atoms): 19 to 30 s each on one H100.", "HSE06 single point with a search for lower states in our DFT code, 4 runs (291 to 292 atoms): 38 to 49 s each on one H100.", "HISS single point with a search for lower states in our DFT code, 4 runs (291 to 292 atoms): 53 to 67 s each on one H100.", "HISS single point with a search for lower states in our DFT code (292 atoms): 620 s on 32 vCPUs (AMD EPYC).", "TASK single point with a search for lower states in our DFT code, 3 runs (291 atoms): 14 to 22 s each on one H100.", "TASK single point with a search for lower states in our DFT code (292 atoms): 135 s on 16 vCPUs (AMD EPYC).", "relaxations with a learned potential, and not DFT, 7 runs (292 to 293 atoms): 8 to 12 s each on one shared H100.", "r²SCAN displacements of hydrogen in our DFT code (292 atoms): 442 s on 16 vCPUs (AMD EPYC).", "HSE06 relaxation in our DFT code, 3 runs (293 atoms): 15 to 26 s each on one H200.", "HSE06 single point with a search for lower states in our DFT code, 3 runs (293 atoms): 36 to 49 s each on one H200."]}